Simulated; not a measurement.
{"material": "amorphous Hf₉₀Al₅La₅ oxynitride with 50% N", "nominal_atomic_percent": {"Al": 1.95, "Hf": 35.16, "La": 1.95, "N": 30.47, "O": 30.47}, "how_its_cells_were_made": "The learned potential PET-MAD-S 1.6 cooled 6 melts of about 100 atoms (starting temperature 4400 to 4500 K) at 96 to 99 K/ps, with its pressure corrected to DFT's, to 45% of their starting temperature, and then to 300 K in a few ps. VASP, in r²SCAN+rVV10 without spin, then relaxed each glass's atoms and volume at 0 K. Springs kept the hot anions from pairing. So fast a quench leaves more disorder than a real glass has, and the composition may really crystallise or unmix.", "cell": "Number 4 of 6. One cell's values scatter about the glass's.", "atoms_in_the_cell": {"Al": 2, "Hf": 34, "La": 2, "N": 30, "O": 29}, "structure": {"method": "A learned potential's quench, last relaxed in r²SCAN+rVV10 by our DFT code.", "cubic_cell_side_angstrom": 10.835, "positions_angstrom": {"Al": [[2.73, 5.47, 6.56], [2.71, 5.0, 10.81]], "Hf": [[10.18, 6.6, 3.05], [10.44, 7.43, 7.45], [9.7, 1.8, 6.67], [7.93, 9.07, 2.29], [6.23, 9.26, 10.36], [2.93, 8.5, 1.34], [6.3, 1.15, 2.06], [6.33, 1.73, 7.52], [5.71, 10.27, 4.59], [2.13, 8.25, 5.6], [3.86, 2.74, 4.84], [9.06, 1.3, 3.35], [8.33, 0.59, 9.99], [0.68, 0.31, 1.1], [3.25, 2.55, 1.78], [10.2, 9.51, 4.71], [8.37, 7.0, 10.11], [2.59, 5.66, 3.02], [0.42, 7.56, 0.23], [2.7, 0.09, 4.01], [8.3, 4.08, 8.48], [7.61, 9.66, 7.57], [5.72, 6.17, 1.27], [3.99, 0.57, 10.13], [2.62, 1.9, 7.65], [6.01, 6.19, 7.79], [0.87, 10.36, 8.79], [5.77, 3.52, 10.12], [8.74, 3.53, 0.94], [4.93, 7.18, 4.24], [10.53, 4.65, 5.64], [0.41, 4.84, 8.85], [0.45, 3.33, 2.83], [7.77, 7.42, 5.38]], "La": [[3.32, 8.1, 8.94], [7.23, 4.09, 4.53]], "N": [[8.14, 6.11, 8.14], [1.2, 9.37, 10.72], [8.16, 8.91, 9.41], [1.2, 8.71, 7.53], [2.37, 1.28, 0.48], [10.16, 2.06, 1.63], [2.44, 6.82, 10.68], [4.63, 1.01, 3.41], [3.07, 6.43, 4.99], [6.54, 8.46, 3.97], [7.54, 2.67, 2.48], [6.16, 4.18, 8.29], [1.98, 4.21, 1.53], [7.31, 10.55, 0.82], [9.05, 5.8, 5.0], [7.36, 0.04, 3.44], [2.01, 2.01, 3.38], [9.96, 2.9, 4.58], [3.85, 9.15, 4.68], [4.06, 7.02, 2.33], [7.64, 2.56, 10.09], [4.22, 9.46, 0.12], [6.08, 0.03, 9.09], [2.78, 0.05, 8.61], [9.09, 8.73, 6.39], [8.46, 0.73, 7.92], [0.94, 5.87, 7.01], [10.21, 3.71, 7.52], [9.43, 7.52, 1.23], [10.44, 6.82, 9.38]], "O": [[0.46, 7.71, 4.7], [0.66, 1.26, 7.59], [9.01, 8.12, 3.78], [9.74, 4.8, 2.18], [4.01, 4.1, 3.37], [1.24, 10.11, 5.11], [6.83, 7.83, 1.02], [7.14, 5.05, 0.21], [3.15, 1.13, 5.92], [3.89, 6.25, 7.63], [6.29, 0.09, 6.35], [7.9, 2.92, 6.73], [6.4, 8.15, 6.89], [9.44, 0.44, 5.22], [4.45, 4.71, 0.33], [4.46, 2.19, 8.72], [6.13, 6.02, 5.63], [2.8, 3.69, 6.36], [10.34, 0.42, 10.19], [9.67, 4.39, 10.09], [2.01, 9.98, 2.38], [1.2, 7.08, 2.2], [0.84, 5.07, 3.98], [5.74, 7.26, 9.56], [5.0, 2.0, 0.62], [5.56, 2.68, 5.76], [10.01, 10.34, 2.73], [2.14, 4.06, 9.38], [6.35, 5.77, 3.04]]}}, "density": {"method": "The volume that VASP's r²SCAN+rVV10 gave after the learned potential's quench.", "known_error": "It was 4% from the measured density (root mean square) in 45 oxide glasses and dense films.", "g_per_cm3": 9.51}, "thermal_conductivity": {"method": "Calculated by the harmonic theory of Allen and Feldman, in r²SCAN+rVV10 without spin, by our plane-wave PAW DFT code. That relaxed the cell's atoms again at its volume, to 0.003 eV/Å, and found its force constants by perturbation theory, at 500 eV and Γ. They were interpolated to 4×4×4 wavevectors, with the long-ranged forces of the Born charges. A mode's diffusivity sums its couplings to the others by the heat flux, and we gave that sum's delta function a Gaussian's standard deviation of 1.2 meV, which is four spacings of the lower half of the modes. The modes have Bose–Einstein statistics, and the structure is frozen at every temperature. Anharmonicity, the long free paths of sound waves, any electrons' heat and a film's interfaces are left out.", "known_error": "It usually reads low, and it failed its check on films. For about 55 bulk oxide glasses at room temperature, it gave a median 0.8 of the measured value, and 0.65 to 1.1 for eight in ten. About a quarter of those were measured as diffusivities, which we multiplied by our own heat capacities. For 19 oxide and nitride films the median was 0.8 too, but that range was 0.5 to 1.6, and it predicted the changes between one laboratory's films no better than assuming none. In–Zn and In–Ga–Zn oxides read 0.45 to 0.75, and no oxide of Hf or Zr could be checked. Other temperatures are nearly unchecked, and the cold values can be much lower still, as Si₃N₄'s was at 100 K.", "at_300_k_w_per_m_k": 0.787, "along_x_y_and_z_at_300_k_w_per_m_k": [0.788, 0.815, 0.758], "by_temperature_w_per_m_k": {"100 K": 0.393, "150 K": 0.529, "200 K": 0.64, "250 K": 0.724, "300 K": 0.787, "400 K": 0.867, "500 K": 0.913, "600 K": 0.941}}, "dielectric_response": {"method": "Perturbation theory in r²SCAN+rVV10 by our DFT code, on a shifted 2×2×2 mesh, with the ions' part from the harmonic modes at Γ. One soft mode can dominate that part in a cell.", "known_error": "These weren't themselves checked against measurements. In 356 oxide cells both constants were a median 2% above those of a method in VASP, whose static constant erred by about 25% against measured oxides. That one was 1.6 to 1.8 times too high for five of nine films with much La or Zr, and only 0.4 to 0.6 of the four highest measured constants, those of Nb₂O₅, SrTa₂O₆, LaLuO₃ and a bismuth borate.", "electronic_dielectric_constant": 5.85, "static_dielectric_constant": 24.6, "mean_born_charges_e": {"Al": 3.09, "Hf": 4.82, "La": 4.17, "N": -3.3, "O": -2.73}}, "run_times": ["r²SCAN+rVV10 relaxation, perturbation theory with a field and Allen–Feldman sums in our DFT code (97 atoms): 913 s on 16 vCPUs (AMD EPYC)."]}